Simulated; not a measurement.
{"formula": "LaCuAu", "space_group": "P-6m2", "property": "electric field gradients and quadrupole couplings", "method": {"name": "r²SCAN", "program": "dft", "known_error": "These runs use's own PAW data, which differ from the ground state's."}, "notes": ["The gradients are for atoms at rest. Vzz is the tensor's principal value of largest size. A coupling is the size of eQVzz/h, for the isotope's tabulated quadrupole moment Q (Stone, IAEA, INDC(NDS)-0833, 2021).", "Spin–orbit coupling is left out, which can move the gradients at and beside Au. In our tests it moved some heavy elements' by next to nothing, and Bi's in Bi₂Se₃ by over half."], "caution": "Some of these results are doubtful; see the notes after them.", "structure": {"cell": {"a": 4.496, "c": 3.87}, "sites": [["La", "1a", 0, 0, 0], ["Cu", "1d", "1/3", "2/3", 0.5], ["Au", "1f", "2/3", "1/3", 0.5]], "relaxed_in": "r²SCAN", "starting_structure": "a calculated one from the Alexandria database"}, "values": {"sites": {"La": {"Vzz_1e21_V_per_m2": -0.94, "asymmetry": 0.0, "isotope": "139La", "quadrupole_coupling_size_MHz": 4.69, "highest_NQR_line_MHz": 1.0}, "Cu": {"Vzz_1e21_V_per_m2": 6.91, "asymmetry": 0.0, "isotope": "63Cu", "quadrupole_coupling_size_MHz": 36.8, "highest_NQR_line_MHz": 18.4}, "Au": {"Vzz_1e21_V_per_m2": 31.8, "asymmetry": 0.0, "Vzz_axis": "along c", "isotope": "197Au", "quadrupole_coupling_size_MHz": 421, "highest_NQR_line_MHz": 211}}}, "ground_state": {"method": "r²SCAN", "program": "dft", "energy_above_hull_meV_per_atom": 5, "magnetic_order": "none"}, "notes_on_the_results": {"notes": ["By Löwdin's projections in the DFT code, Au's d orbitals hold 9.63 electrons, and dxy + dx²−y² − (dxz + dyz)/2 − dz² is −0.01, with z along the axis of Vzz. These counts move charge from anions to cations, so they compare only between sites with like neighbours, and to about 0.03 electron. A positive imbalance makes Vzz more positive, but uneven p orbitals, which aren't counted, often outweigh it.", "The gradient at Au is less sure than the known error says. Those of linear gold(I) were 11 to 38% too small, and those of square-planar gold(III) up to 1.9 mm/s off, most of all where the measured one is near zero.", "At La and Cu, a coarser mesh of k-points may change the gradient by up to a quarter, or by 0.04 × 10²¹ V/m² where it is small."]}, "run_times": {"this_property": ["r²SCAN single point with electric field gradients (3 atoms, 18,125 k-points): 1.7 min on 4 vCPUs (Intel Xeon).", "r²SCAN single point with electric field gradients on a coarser k-mesh as a check (3 atoms, 6,804 k-points): 32 s on 4 vCPUs (Intel Xeon).", "r²SCAN single point (3 atoms, 3,825 k-points): 25 s on 4 vCPUs (AMD EPYC).", "Together these used 11 vCPU-minutes."]}}